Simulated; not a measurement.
{"formula": "Sc2Ni2Pt", "space_group": "P4/mbm", "property": "optical response and colour of a metal", "method": {"name": "r²SCAN", "program": "dft", "known_error": "In our tests on 21 metals, its reflectance near 633 nm missed the measured one by 4 percentage points in the median, but by 19 to 28 in copper, TiN and AuAl₂, and in an earlier test by 38 in VN."}, "notes": ["The spectrum is that of independent particles, without local fields or spin–orbit coupling. The free electrons' damping isn't calculated, but taken as 0.1 eV. The transitions between bands are smeared by 0.1 eV, and their lifetimes, which would smooth peaks and dips, are left out.", "A reflectance is a flat surface's at normal incidence, and the colour is that of its mirror reflection in daylight. They and ε are means over polarisations. The film is free-standing and has that mean ε, and the sunlight is AM1.5G. The sphere is far smaller than the wavelength, and a value for a range is a mean over photon energy.", "The lowest plasmon is taken as the first energy at which ε₁ rises through zero with an ε₂ under 2, or under 5 if that zero is sharp. The strongest peak of energy loss can lie far higher. Over 8 eV ε₁ often grazes zero, so the plasmon can be many eV wide, and another zero could have counted. Its energy hasn't been tested against measurement."], "structure": {"cell": {"a": 6.726, "c": 3.419}, "sites": [["Sc", "4g", 0.1815, 0.6815, 0], ["Ni", "4h", 0.3785, 0.8785, 0.5], ["Pt", "2b", 0, 0, 0.5]], "relaxed_in": "r²SCAN", "starting_structure": "a calculated one from the Alexandria database"}, "values": {"unscreened_plasma_energy_of_free_electrons_eV": 3.97, "polarisation_of_plasmon_and_onset": "none, as they are those of the mean ε", "lowest_plasmon_eV": 11.91, "interband_onset_eV": null, "reflectance_percent": {"450 nm": 52, "550 nm": 58, "633 nm": 62, "650 nm": 62}, "permittivity_at_633_nm": {"ε1": -7.0, "ε2": 23}, "interband_ε2": {"0.5 eV": 82, "0.75 eV": 40, "1 eV": 34, "1.25 eV": 31, "1.5 eV": 29, "2 eV": 21, "3 eV": 13, "5 eV": 9.2}, "plasmonic_quality_−ε1/ε2_at_633_nm": 0.31, "colour_CIELAB": {"L*": 81, "a*": 1, "b*": 6, "C*": 6}, "sunlight_absorbed_by_an_opaque_piece_percent": 39, "daylight_through_a_10_nm_film_percent": 24, "width_of_hyperbolic_range_eV": 0.0, "absorption_of_a_small_sphere_in_water_um2_per_um3": {"400 to 700 nm": 16, "700 to 1350 nm": 5.0}, "mean_interband_ε2_from_800_to_2500_nm": 38}, "ground_state": {"method": "r²SCAN", "program": "dft", "energy_above_hull_meV_per_atom": 112, "magnetic_order": "none"}, "notes_on_the_results": {"notes": ["The free electrons' plasma energy is 3.97 eV (3.9 across c and 4.0 along c). With the transitions between bands, the lowest plasmon lies at 11.91 eV, where the mean ε₁ rises through zero and ε₂, with the free electrons' part, is 1.4.", "The mean ε₂ of the transitions between bands is already over 1 at 0.3 eV, the lowest energy that is looked at, so no onset is given. A clear window, in which it stays under 1 just above the plasmon, is looked for only where the plasmon lies under 5 eV.", "At 633 nm, by axis, ε is −1.3 + 22i across c and −18 + 23i along c. Depending on the polarisation, it reflects 57% across c and 73% along c, a contrast of 17 points by the unrounded values.", "The absorption of a small sphere of it in water has no strong, clear peak between 0.5 and 5 eV, but rises to 59 μm² per μm³ by 5 eV. The sphere's plasmon needs ε₁ near −3.5 and a small ε₂.", "From 0.82 eV to 1.44 eV, ε₁ is negative for one polarisation and positive for another, and that is the widest of several such stretches. But to count as hyperbolic it has to be larger in size than ε₂ in both, and no such range is 0.05 eV wide. Within that stretch it comes nearest at 1.20 eV, where ε is −9.2 + 25i across c and 9.0 + 43i along c."]}, "run_times": {"this_property": ["r²SCAN single point with independent-particle optics (10 atoms, 400 k-points, 200-point k-mesh for the optics, 176 bands, k·p interpolation between the k-points): 3.6 min on 4 vCPUs (Intel Xeon)."]}}